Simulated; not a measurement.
{"title": "On bare NiO(100), Al(CH₃)₃ converts the oxide: one Ni atom leaves with CH₃ ligands, and the rest of the reagent stays", "sort": "conversion", "process": "A model of a step in thermal atomic layer etching. Materials and reagents are varied systematically, so this pair needn't be a known or workable etch.", "surface": "bare NiO(100). The reacting atom is one of the top Ni atoms, chosen for its low coordination. It starts with 5 O as neighbours.", "notation": "Each energy is that of its equation's right side less the left, so it's negative where energy is released. What isn't in square brackets is a gas.", "series": [{"series": "On oxides, Al(CH₃)₃ converts the oxide: a metal atom leaves with CH₃ ligands, and the rest of the reagent stays", "what_changes": "the surface", "here": "bare NiO(100)"}, {"series": "On the (100) face of a rock-salt oxide, Al(CH₃)₃ converts the oxide: a metal atom leaves with CH₃ ligands, and the rest of the reagent stays", "what_changes": "the compound", "here": "NiO"}, {"series": "On bare NiO(100), a reagent converts the oxide: one Ni atom leaves with CH₃ ligands, and the rest of the reagent stays", "what_changes": "the reagent", "here": "Al(CH₃)₃"}, {"series": "On bare NiO(100), M(CH₃)₃ converts the oxide: one Ni atom leaves with CH₃ ligands, and the rest of the reagent stays", "what_changes": "the central atom M", "here": "Al"}], "method": {"slab": "The slab was cut from the crystal, at r²SCAN+rVV10's lattice, as a stoichiometric and nonpolar one whose ending the learned potential PET-MAD chose. Both its sides were relaxed in r²SCAN+rVV10 before its lowest atoms were held. Its ions start in high spin, in an antiferromagnetic order. The searches for lower electronic states keep that order, and no Hubbard U is used. For this record DFT relaxed all but the 64 held atoms of the slab's 160 (Ni₈₀O₈₀), in a periodic cell of 11.75 by 12.08 Å at 76° (1.38 nm²) that is 27.5 Å high.", "dft": "Plane-wave PAW DFT in our DFT code, with a cutoff of 570 eV (around which the plane waves fade out), the Γ point alone, Gaussian smearing of 0.02 eV and a dipole correction. Each gas is one molecule in a box, at the same cutoff. Structures were converged on r²SCAN+rVV10's own forces, to 0.03 eV/Å unless a doubt says otherwise, by our optimiser, in which a learned potential only chooses the next point. Each energy is then a single point with a search for lower electronic states, magnetic ones included. The values in HSE06-D3(BJ), rev-vdW-DF2, RPBE and ωB97M-V are such single points on r²SCAN+rVV10's structures, and not those methods' own minima or saddles. RPBE has no dispersion term, so can put a state that dispersion binds, as it does a large adsorbed molecule, far too high.", "search": "Each changed surface was searched with the potential PET-MAD-S 1.6, learned from r²SCAN without spin, with D3(BJ) added, in 432 relaxations from random starts, short hot dynamics, ligands placed anew and hops of anions. That potential was shown Mg in place of Ni. The lowest forms were then annealed and ranked again by a second learned potential, for further starts. Only forms in which every ligand is whole and bonded to some metal atom or the new centre, and no other metal atom has moved by over 1.6 Å, were counted. Those counts include a deeper search, from new starts and with more moves of anions, for the surface with 1 Al in place of its Ni atom, and 1 CH₃ adsorbed. Molecules' shapes and spins were searched with the learned potential OrbMol-v2. DFT relaxed the lowest one or few of each, and its own lowest is given. A lower form may exist."}, "known_errors": ["This sort of step hasn't been checked against measurements on surfaces.", "A search with twice the effort and another seed led DFT to a form of one of the changed surfaces over 0.1 eV lower in 11 of 46 repeated cases (by up to 1.33 eV). Those repeats were made without any deeper search. On halides, slabs with 1.5 to 2.1 times the atoms changed 12 cases' energies by 0.076 eV on average (2.1% of their mean size), and by at most 0.22. VASP, on the same structures and where it found the same total moments, changed 26 cases' energies by 0.035 eV on average (1.3% of their mean size), and by at most 0.18. A finer k-mesh changed 24 cases' energies by 0.007 eV on average (0.2% of their mean size), and by at most 0.08.", "With two or more ligands on the atom, one search alone can miss a far lower form. ", "Molecules and crystals passed our check of the changes between like cases, against measured or tabulated enthalpies, which include the vibrations that these energies lack. r²SCAN+rVV10's mean errors, with their shares of the enthalpies' mean size, were 0.17 eV (5%) for 19 sublimations of halides, 0.10 eV (9%) for 13 gaseous dimers and adducts, 0.31 eV (33%) for 9 gas reactions that each exchange two to four F for Cl (half of it from InF₃ alone) and 0.33 eV (35%) for 4 reactions that form gaseous acetylacetonates. In the first two groups its values mostly lie above the enthalpies. On r²SCAN+rVV10's structures the four shares were 4, 8, 50 and 52% in HSE06-D3(BJ); 11, 10, 39 and 46% in rev-vdW-DF2; 43, 42, 41 and 53% in RPBE; 4, 5, 35 and 24% in ωB97M-V.", "Energies are electronic ones, extrapolated to no smearing, with no zero-point, thermal or entropy terms and no spin–orbit coupling. They hold for this slab and coverage, and the slab's size wasn't varied for this case.", "These are differences between minima. No barrier was calculated, nor any decomposition of the ligands, and each gas is the one written molecule, though some would condense or form larger ones.", "A conversion counts from the free reagent and the bare surface, so it includes the binding of all that stays. The merely adsorbed reagent may lie far lower, so a negative value doesn't show that the oxide is etched."], "values": [{"quantity": "energy of the conversion", "definition": "[the starting surface] + Al(CH₃)₃ → [the surface with 1 Al in place of its Ni atom, and 1 CH₃ adsorbed] + Ni(CH₃)₂", "eV": {"r²SCAN+rVV10": -0.37, "HSE06-D3(BJ)": -0.24, "rev-vdW-DF2": -1.26, "RPBE": -0.96, "ωB97M-V": -0.21}, "agreement": "The 4 methods with dispersion agree on the sign, and span 1.05 eV, at least twice the size of r²SCAN+rVV10's value. RPBE, without dispersion, has the same sign as r²SCAN+rVV10."}], "notes": ["For Ni(CH₃)₂, a form whose total moment is 2 μB larger lies only 0.15 eV higher in r²SCAN+rVV10. The other methods didn't calculate it.", "HSE06-D3(BJ)'s values are less sure, since the program warned of the starting surface and the surface with 1 Al in place of its Ni atom, and 1 CH₃ adsorbed (dispersion reference change).", "D3's coefficients for Ni switch near these structures, by a step of about 0.07 eV for each such atom, so HSE06-D3(BJ)'s values, and any that build on them, are less sure."], "states": {"about": "All of these are r²SCAN+rVV10's, unless a key names another method. An atom's number is its place in the cell, and a bonded neighbour is any atom within about 1.3 times the sum of the covalent radii. Atoms' moments are Hirshfeld's. A slab's gap and edges are those of the whole thin slab at its k-points, surface states and underside included, so they aren't the material's own. Where a molecule has no bound empty level, its LUMO is a state of its box. The dipole is the whole cell's, and is positive where its positive end is on top. Numbers differ from state to state. Positions are those of the reacting atom, its ligands and their bonded neighbours, or of the atoms around a vacancy, with the vacuum along +z.", "each": [{"state": "the starting surface", "formula": "Ni₈₀O₈₀", "bonded_neighbours_Å": {"Ni76": "O123 2.05, O131 2.07, O142 2.07, O139 2.08, O138 2.08"}, "bonds_that_tie_it_to_the_surface_Å": {"Ni76": [2.05, 2.07, 2.07, 2.08, 2.08]}, "bader_charges_e": {"Ni76": 1.24}, "moments_muB": {"cell": 0.0, "Ni76": -1.6, "sizes on the other Ni": "1.55 to 1.60"}, "gap_eV": {"r²SCAN+rVV10": 1.92, "HSE06-D3(BJ)": 3.71}, "band_edges_from_the_vacuum_eV": {"r²SCAN+rVV10": {"highest_filled": -4.81, "lowest_empty": -2.89}, "HSE06-D3(BJ)": {"highest_filled": -5.58, "lowest_empty": -1.87}}, "dipole_e_Å": 0.0, "positions_Å": "Ni76 4.41 7.27 14.25; O123 4.41 7.30 12.20; O131 2.94 5.81 14.26; O138 2.94 8.74 14.26; O139 5.88 8.74 14.26; O142 5.88 5.81 14.26"}, {"state": "Al(CH₃)₃", "formula": "AlC₃H₉", "bonded_neighbours_Å": {"Al1": "C2 1.95, C10 1.95, C6 1.95"}, "bader_charges_e": {"Al1": 2.35, "C10": -0.75}}, {"state": "the surface with 1 Al in place of its Ni atom, and 1 CH₃ adsorbed", "formula": "AlNi₇₉CH₃O₈₀", "bonded_neighbours_Å": {"Al160": "C161 1.99, O141 2.00, O130 2.00, O137 2.01, O138 2.01, O122 2.29"}, "bonds_that_tie_it_to_the_surface_Å": {"Al160": [2.0, 2.0, 2.01, 2.01, 2.29]}, "ligands'_bonds_to_metal_atoms_Å": ["CH₃: C161–Al160 1.99"], "bader_charges_e": {"Al160": 2.53, "C161": -0.64, "sum over the ligands": -0.79}, "moments_muB": {"cell": 2.0, "Al160": 0.02, "sizes on the other Ni": "1.55 to 1.62"}, "gap_eV": {"r²SCAN+rVV10": 1.91, "HSE06-D3(BJ)": 3.62}, "band_edges_from_the_vacuum_eV": {"r²SCAN+rVV10": {"highest_filled": -5.22, "lowest_empty": -3.31}, "HSE06-D3(BJ)": {"highest_filled": -5.93, "lowest_empty": -2.31}}, "dipole_e_Å": -0.31, "positions_Å": "O122 4.41 7.29 12.25; O130 3.01 5.88 14.23; O137 3.00 8.68 14.23; O138 5.81 8.68 14.23; O141 5.81 5.88 14.22; Al160 4.41 7.28 14.54; C161 4.41 7.33 16.52; H162 5.29 6.83 16.96; H163 4.41 8.36 16.91; H164 3.53 6.84 16.96"}, {"state": "Ni(CH₃)₂", "formula": "NiC₂H₆", "other_starts_relaxed_by_dft_lie_higher_by_eV": [0.15], "bonded_neighbours_Å": {"Ni1": "C2 1.81, C6 1.81"}, "bader_charges_e": {"Ni1": 0.37, "C2": -0.18, "C6": -0.18}, "homo_lumo_gap_eV": {"r²SCAN+rVV10": 1.86, "HSE06-D3(BJ)": 3.78}, "positions_Å": "Ni1 8.78 7.09 8.49; C2 8.31 8.09 7.06; H3 8.69 7.45 6.24; H4 7.23 8.21 6.97; H5 8.82 9.06 7.04; C6 8.25 7.99 9.97; H7 8.59 7.29 10.75; H8 8.76 8.95 10.08; H9 7.17 8.11 10.02"}]}, "run_times": ["r²SCAN+rVV10 relaxation in our DFT code, with the learned potential PET-MAD choosing the steps, 2 runs (160 to 164 atoms): 346 to 534 s each on 16 vCPUs (AMD EPYC).", "r²SCAN+rVV10 single point in our DFT code, with a search for lower electronic states, 2 runs (160 to 164 atoms): 182 to 309 s each on 16 vCPUs (AMD EPYC, Intel Xeon).", "search for low forms with the learned potential PET-MAD and D3(BJ), 4 runs (161 to 164 atoms): 1,898 to 3,890 s each on 16 vCPUs (AMD EPYC).", "search for low forms with the learned potential PET-MAD and D3(BJ) (160 atoms): 2,071 s on 32 vCPUs (AMD EPYC).", "rev-vdW-DF2 single point in our DFT code, with a search for lower electronic states, 2 runs (160 to 164 atoms): 80 to 447 s each on 16 vCPUs (AMD EPYC, Intel Xeon).", "RPBE single point in our DFT code, with a search for lower electronic states, 2 runs (160 to 164 atoms): 66 to 177 s each on 16 vCPUs (AMD EPYC, Intel Xeon).", "HSE06-D3(BJ) single point in our DFT code, with a search for lower electronic states, 2 runs (160 to 164 atoms): 31 s each on one H200.", "ωB97M-V single point in our DFT code, with a search for lower electronic states, 2 runs (160 to 164 atoms): 79 to 80 s each on one H200.", "search for a molecule's low forms with the learned potential OrbMol-v2, 2 runs (9 to 13 atoms): 18 to 57 s each on 8 vCPUs (AMD EPYC).", "r²SCAN+rVV10 relaxation of a molecule in our DFT code, with the learned potential OrbMol-v2 choosing the steps, 3 runs (9 to 13 atoms): 20 to 233 s each on 16 vCPUs (AMD EPYC).", "r²SCAN+rVV10 single point of a molecule in our DFT code, with a search for lower electronic states, 3 runs (9 to 13 atoms): 50 to 207 s each on 8 vCPUs (AMD EPYC).", "rev-vdW-DF2 single point of a molecule in our DFT code, with a search for lower electronic states, 2 runs (9 to 13 atoms): 33 to 41 s each on 8 vCPUs (AMD EPYC).", "RPBE single point of a molecule in our DFT code, with a search for lower electronic states, 2 runs (9 to 13 atoms): 19 to 34 s each on 8 vCPUs (AMD EPYC).", "HSE06-D3(BJ) single point of a molecule in our DFT code, with a search for lower electronic states, 2 runs (9 to 13 atoms): 41 to 119 s each on 8 vCPUs (AMD EPYC).", "a run of our DFT code that needed more memory, 2 runs (9 to 13 atoms): 31 to 163 s each on 8 vCPUs (AMD EPYC).", "ωB97M-V single point of a molecule in our DFT code, with a search for lower electronic states, 2 runs (9 to 13 atoms): 19 to 29 s each on one H200.", "anneals by molecular dynamics, and relaxations with a learned potential, and not DFT (164 atoms): 127 s on one shared H100."]}